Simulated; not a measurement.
{"formula": "Ac3Ga5SnO14", "space_group": "P321", "property": "Mössbauer parameters", "of": {"nucleus": "119Sn"}, "method": {"name": "r²SCAN", "program": "dft", "known_error": "In our tests its isomer shifts missed 27 measured ones by 0.12 mm/s on average, and its splittings were typically a quarter off, and too large for tin(II)."}, "notes": ["The parameters are for atoms at rest. Velocities are for the γ ray of 23.87 keV. The splitting has the sign of eQVzz, for the excited level's tabulated quadrupole moment Q of −132 mb (Stone, IAEA, INDC(NDS)-0833, 2021).", "The isomer shift is against CaSnO₃ or SnO₂, from the density at the nucleus by a straight line that is fitted to the measured shifts of 27 sites. How well it ranks similar crystals hasn't been tested.", "Spin–orbit coupling is left out, which can move the gradients at and beside Sn. In our tests it moved some heavy elements' by next to nothing, and Bi's in Bi₂Se₃ by over half.", "The remaining notes are on the crystal's structure and ground state.", "The gap in r²SCAN is typically 20 to 30% too narrow, by our tests."], "values": {"sites": {"Sn": {"isomer_shift_mm_per_s": 0.1, "quadrupole_splitting_mm_per_s": 0.34, "Vzz_1e21_V_per_m2": -4.07, "asymmetry": 0, "Vzz_axis": "along c"}}}, "structure": {"cell": {"a": 8.441, "c": 5.209}, "sites": [["Ga", "2d", "1/3", "2/3", 0.0259], ["Ga", "3e", 0.244, 0, 0], ["Ac", "3f", 0.5716, 0, 0.5], ["Sn", "1b", 0, 0, 0.5], ["O", "2d", "1/3", "2/3", 0.6791], ["O", "6g", 0.0892, 0.8646, 0.7381], ["O", "6g", 0.1542, 0.4571, 0.1842]], "relaxed_in": "r²SCAN", "starting_structure": "a guess, made by putting other elements into another crystal's structure, and relaxing or resizing it with learned potentials"}, "ground_state": {"method": "r²SCAN", "program": "dft", "energy_above_hull_meV_per_atom": 0, "magnetic_order": "none"}, "notes_on_the_results": {"notes": ["By Löwdin's projections, Sn's valence shell holds 0.78 s and 1.44 p electrons, of which the p orbital along the axis of Vzz holds 0.49 electrons, and the two across it 0.47 each on average. These counts move charge from anions to cations, so they compare only between sites with like neighbours, and to about 0.03 electron. In our tests an imbalance of under 0.2 electron followed the gradient poorly. In a few test crystals an s electron was worth about +3.6 mm/s of shift, and a p electron −0.4."]}, "run_times": {"this_property": ["r²SCAN single point with electric field gradients (23 atoms, 175 k-points): 25 s on 16 vCPUs (Intel Xeon).", "r²SCAN single point (23 atoms, 175 k-points): 57 s on 16 vCPUs (Intel Xeon).", "Together these used 22 vCPU-minutes."]}}